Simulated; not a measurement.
{"formula": "K2YbCdAs2", "space_group": "P-4m2", "property": "band gap under pressure", "method": {"name": "r²SCAN+rVV10, from cells of slightly less and more volume with the shape and atoms relaxed, at 0 K", "program": "dft", "known_error": "In our tests of r²SCAN on nine mostly stiff crystals without moments, the gap's dE/d ln V was on average 1.0 eV from the measured one and its dE/dP 7 meV per GPa, though a soft crystal's error per GPa can be many times that."}, "notes": ["The remaining notes are on the crystal's structure and ground state.", "r²SCAN binds trivalent Yb too weakly, by about 0.6 eV for each Yb atom beyond its usual error, and divalent YbCl₂ by 0.4, in our tests against measurement.", "r²SCAN puts ytterbium's filled 4f states too high, so the real gap may be much wider than r²SCAN's.", "The ground state's two gaps alone don't show whether spin–orbit coupling has inverted the bands.", "With spin–orbit coupling a gap in r²SCAN+rVV10 is usually too narrow, unless the bands are inverted, so it needn't be nearer the real one than the gap without."], "caution": "Some of these results are doubtful; see the notes after them.", "values": {"gap_slope_with_pressure_meV_per_GPa": 34.9, "gap_slope_with_log_volume_eV": -1.06, "least_direct_gap_slope_with_log_volume_eV": -1.15, "hydrostatic_bulk_modulus_GPa": 30.2}, "structure": {"cell": {"a": 4.684, "c": 7.872}, "sites": [["K", "2g", 0, 0.5, 0.3615], ["Yb", "1a", 0, 0, 0], ["Cd", "1b", 0.5, 0.5, 0], ["As", "2g", 0, 0.5, 0.7961]], "relaxed_in": "r²SCAN+rVV10", "starting_structure": "a calculated one from the Open Quantum Materials Database"}, "ground_state": {"method": "r²SCAN+rVV10", "program": "dft", "energy_above_hull_meV_per_atom": 0, "band_gap_eV": 0.18, "band_gap_with_spin_orbit_eV": 0.07, "magnetic_order": "none"}, "notes_on_the_results": {"notes": ["With 1% less and more volume (steps of 0.01 in ln V), and the shape and atoms relaxed, the pressure changes by +0.31 and −0.30 GPa, which is a bulk modulus of 30.2 GPa. Each 1% of volume changes a by 0.29% and c by 0.42%.", "The r²SCAN+rVV10 gap changes by +11 meV when squeezed and by −10 meV when stretched, so dE/d ln V is −1.06 eV and dE/dP is 34.9 meV per GPa.", "The least direct gap changes by +12 meV when squeezed and by −11 meV when stretched, so its dE/d ln V is −1.15 eV and its dE/dP is 38.0 meV per GPa.", "Spin–orbit coupling more than halves the gap in r²SCAN+rVV10, so these values, which leave it out, may be far off."]}, "run_times": {"this_property": ["r²SCAN+rVV10 relaxation in a fixed cell, 5 runs (6 atoms, 216 k-points): from 10 s (1 step) to 17 s (3 steps) on 4 vCPUs (AMD EPYC), summing to 65 s.", "r²SCAN+rVV10 single point with band energies, 3 runs (6 atoms, 128 k-points, bands at 90 k-points): 12 to 13 s each on 4 vCPUs (AMD EPYC), summing to 37 s.", "Together these used 6.8 vCPU-minutes."]}}